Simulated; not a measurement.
{"formula": "CsSbSiS4", "space_group": "P2_1/m", "property": "band gap", "method": {"name": "HSE06, without phonons or spin–orbit coupling, but for the values that name the coupling", "program": "dft", "known_error": "In our tests on 150 semiconductors to which it gave 1 to 4 eV, HSE06 missed the measured gap by 0.3 eV on average, and was up to about 1 eV too narrow in ionic ones."}, "notes": ["HSE06's band edges were sought on its k-mesh, at points where the ground state's bands lie at or near their edges, and where its own levels pointed to a narrower gap. So a place that symmetry doesn't fix is usually taken from those bands, and is only rough.", "The change that spin–orbit coupling makes to the gap is from HSE06 made self-consistent with it.", "Coordinates of k are in the reciprocal axes of the conventional cell."], "structure": {"cell": {"a": 6.485, "b": 6.709, "c": 9.531, "beta": 110.78}, "sites": [["Cs", "2e", 0.2139, 0.25, 0.4416], ["Sb", "2e", 0.2766, 0.25, 1.0064], ["Si", "2e", 0.7249, 0.25, 0.8273], ["S", "2e", 0.9051, 0.25, 0.6879], ["S", "2e", 0.9261, 0.25, 0.0623], ["S", "4f", 0.4924, 0.4976, 0.2096]], "relaxed_in": "r²SCAN+rVV10", "starting_structure": "a calculated one from the Alexandria database"}, "values": {"band_gap_eV": 2.52, "gap_type": "indirect", "valence_top_at": "near k = (0.5, 0.2, 0)", "conduction_bottom_at": "zone-boundary point k = (0.5, 0, −0.5)", "least_direct_gap_eV": 2.64, "least_direct_gap_at": "zone-boundary point k = (0.5, 0, 0)", "band_gap_with_spin_orbit_eV": 2.49, "least_direct_gap_with_spin_orbit_eV": 2.61}, "ground_state": {"method": "r²SCAN+rVV10", "program": "dft", "energy_above_hull_meV_per_atom": 22, "band_gap_eV": 2.05, "band_gap_with_spin_orbit_eV": 2.02, "magnetic_order": "none"}, "notes_on_the_results": {"notes": ["The remaining notes are on the crystal's structure and ground state.", "The crystal lies 22 meV per atom above another structure of this formula, one from our own calculations in space group P2_1."]}, "run_times": {"this_property": ["HSE06 single point with band energies, 2 runs (14 atoms): 16 s (12 k-points, bands at 3 k-points) and 35 s (24 k-points, bands at 8 k-points) on 16 vCPUs (Intel Xeon).", "HSE06+SOC single point with band energies (14 atoms, 12 k-points, bands at 3 k-points): 44 s on 16 vCPUs (AMD EPYC).", "Together these used 25 vCPU-minutes."]}}